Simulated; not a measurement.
{"formula": "Li2Mg2(SO4)3", "space_group": "Pbcn", "property": "point defect", "of": {"defect": "O vacancy", "site": ["O", "8d", 0.1819, 0.1671, 0.7432]}, "method": {"name": "r²SCAN supercell at one k-point, searched from several starting structures in PBEsol, corrected for its size, and set against HSE06's band edges", "program": "VASP 6.6.1, with our DFT code for the band edges and the permittivity, and pydefect 0.10.1 for the correction", "known_error": "Seven anion vacancies' levels were 0.6 eV from measured ones on average; formation energies were 0.5 eV off for Schottky and Frenkel pairs, nearly all in halides, and a like calculation of neutral oxygen vacancies was 0.8 eV off."}, "notes": ["The remaining notes are on the crystal's structure and ground state.", "The gap in r²SCAN is typically 20 to 30% too narrow, by our tests."], "caution": "Some of these results are doubtful; see the notes after them.", "structure": {"cell": {"a": 12.143, "b": 8.56, "c": 8.707}, "sites": [["Li", "8d", 0.1808, 0.2146, 0.2233], ["Mg", "8d", 0.1106, 0.2542, 0.5417], ["S", "4c", 0, 0.4528, 0.25], ["S", "8d", 0.1484, 0.1049, 0.8953], ["O", "8d", 0.0353, 0.1483, 0.9305], ["O", "8d", 0.0629, 0.4535, 0.6412], ["O", "8d", 0.0786, 0.3491, 0.332], ["O", "8d", 0.16, 0.0672, 0.3925], ["O", "8d", 0.1819, 0.1671, 0.7432], ["O", "8d", 0.2226, 0.1697, 0.015]], "relaxed_in": "r²SCAN", "starting_structure": "a measured one from the Crystallography Open Database"}, "values": {"host_band_gap_eV": 7.77, "stable_charges": [2, 1, 0], "further_charges_may_be_stable": true, "transition_levels": [{"charges": "+2/+1", "above_valence_band_eV": 1.38, "below_conduction_band_eV": 6.38}, {"charges": "+1/0", "above_valence_band_eV": 1.65, "below_conduction_band_eV": 6.12}], "formation_energy_with_fermi_level_at_valence_band_top_eV": {"+2": -1.85, "+1": -0.47, "0": 1.18}, "formation_energy_with_fermi_level_in_mid_gap_eV": 1.18, "growth_for_these_energies": {"favours_the_defect": "most", "chemical_potentials_from_elements_at_0_K_eV": {"O": -2.28}, "in_equilibrium_with": ["elemental S", "solid Li₂SO₄ from the Materials Project", "solid MgO from the Materials Project"]}, "opposite_growth": {"chemical_potentials_from_elements_at_0_K_eV": {"O": -1.1}, "in_equilibrium_with": ["O₂ gas at 1000 K and 1 bar"], "adds_to_formation_energy_eV": 1.18}, "unpaired_electrons": {"+2": 0, "+1": 1, "0": 0}, "capture_of_a_carrier": {"charge_before": 1, "captures": "electron", "zero_phonon_line_eV": 6.12, "relaxation_energy_eV": 2.07, "mean_phonon_energy_meV": 92, "huang_rhys_factor": 22.4, "classical_barrier_to_nonradiative_capture_eV": 1.98, "emission_peak_if_radiative_eV": 4.05, "emission_width_at_300_K_eV": 1.06}}, "ground_state": {"method": "r²SCAN", "program": "our DFT code", "energy_above_hull_meV_per_atom": 0, "magnetic_order": "none"}, "notes_on_the_results": {"notes": ["Charges from +2 to 0 were calculated, in a supercell of 76 atoms whose images lie 8.6 Å apart. There, at one mean-value k-point, away from Γ, VASP relaxed eight defect structures with PBEsol, and then, with r²SCAN, the best at each charge that the defect held. A relaxation stops, often at its first step in the second functional, once it is predicted to gain under 4 meV more in the first or 8 meV in the second, and that gain is counted. One that runs out of steps may have up to 50 meV left. The size correction (after Kumagai and Oba) uses a static permittivity of 5.2 to 5.5 by axis. Of two sites it is on the one that is lowest at a charge of +2, by 0.35 eV in PBEsol. Its other charges were started only there, and on another site its levels may differ. Of the six sites that O has, only three were calculated.", "Aligned by the mean electrostatic potential, HSE06's valence-band top lies 0.87 eV below r²SCAN's, and its conduction-band bottom 0.40 eV above r²SCAN's, whose gap is 6.50 eV with the supercell's settings. Unless it is said below, a deep level stays put while those edges move, so its depth changes by that edge's shift.", "At a charge of +2, one S atom nearby moves 1.3 Å away from the site, and then has 4 O at 1.42 to 1.73 Å. At a charge of +1, with one unpaired electron and 96% of the atoms' spin on one S and three O, its nearest S (at first 1.48 Å away) moves about 0.1 Å outwards. At a charge of 0, its nearest S (at first 1.48 Å away) moves about 0.15 Å inwards.", "At a charge of +1 the defect can capture an electron from the conduction-band bottom, which frees 6.12 eV. The atoms then move, by 3.1 amu^½ Å in mass-weighted distance, and give 2.07 eV to phonons, so the emission peaks at 4.05 eV. Of that relaxation, 0.47 eV is the correction for the cell's size, mostly for the ions' polarisation beyond it. The motion and its forces are only those within the cell. By the forces that set off that motion, the phonons' mean energy is 92 meV, and so the Huang–Rhys factor is 22. That makes the band 1.03 eV wide at half its height in the cold, and 1.06 eV at 300 K. The two states' parabolas cross 2.0 eV up, which is the classical barrier to capture without light. Any error in HSE06's gap passes into these energies. Stiff modes rule the phonons' mean energy, so the Huang–Rhys factor is a lower bound. The electron is taken from its band's edge, though by this method it first traps itself in this crystal, by 1.67 eV, which would lower the zero-phonon line by as much. In our tests in GaN, this method's emission peaks were 0.15 to 0.9 eV too low.", "It didn't settle on every site, so a lower one may have been missed. No run was made at a negative charge, since the search stops where PBEsol shows no level of the defect's own for more electrons, so such a state isn't ruled out.", "O₂ is taken as no richer than at 1000 K and 1 bar, and all else is at 0 K. With the Fermi level less than 0.93 eV above the valence-band top its energy is below zero, so it would form until it had pushed the Fermi level back.", "Only the nearest neighbours are listed, so longer bonds may be left out. HSE06 often makes so wide a gap too narrow, by a few tenths of an eV or, in the widest, by over 2 eV, so levels may lie further from one edge or both than is given, and one just inside the true gap may be missed. The edges' error also passes into the formation energies of charged states, and of those with a shallow or localised carrier."]}, "run_times": {"this_property": ["Our DFT code, r²SCAN single point (76 atoms, 18 k-points): 9 s on 16 vCPUs (AMD EPYC).", "Our DFT code, HSE06 single point (76 atoms, 8 k-points): 5.8 min on 32 vCPUs (Intel Xeon).", "Our DFT code, r²SCAN single point with band energies (76 atoms, 24 k-points, bands at 4 k-points): 12 s on 16 vCPUs (AMD EPYC).", "Our DFT code, r²SCAN DFPT Γ-point phonons, permittivity and Born charges with their ground state (76 atoms, 18 k-points, further k-points of its own for the field's response): 9.7 min on 16 vCPUs (Intel Xeon).", "pydefect, finite-size charge corrections, 9 runs: 2 s each on 4 vCPUs, summing to 18 s.", "Its runs, timed or not, include those on the perfect crystal, and any on an element, but not those behind its hull of competing phases."]}}